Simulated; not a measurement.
{"series": "Responses to fields and strains: ZrO2 with n Gd on cation sites, n Sc on cation sites and n anion vacancies, in a cell of 32 formula units, stress-free", "what_changes": "the number n", "about": "These values are gathered from the members' own records, and the series may have further members that aren't given here. A pair of members is compared in the methods that have both. The methods disagree on it if two put it in opposite orders, each by more than any stated margin, and it's otherwise too close to tell if one is within that margin. Signs are counted likewise. A percentage is null where the mean size is within the margin. Agreement between methods doesn't show that they're right.", "quantities": [{"quantity": "the polar phase's mean static permittivity", "methods_and_checks": ["DFT, for one domain at 0 K, from structures that the learned potential PET-MAD proposed. Each functional has its own relaxations. Against measurements, the static permittivity of stress-free cells in r²SCAN+rVV10 had errors of −31 to +145% (8 values) in HfO2 and its alloys and −11 to +27% (6 values) in ZrO2 and its alloys."], "members": [{"member": "n = 0 (Zr32O64)", "r²SCAN+rVV10": 25.0, "r²SCAN": 25.8, "PBEsol": 26.4, "LDA": 24.5, "HSE06": 24.8}, {"member": "n = 1 (Zr30GdScO63)", "r²SCAN+rVV10": 24.9, "r²SCAN": 25.7, "PBEsol": 26.2, "LDA": 24.6, "HSE06": 24.7}, {"member": "n = 2 (Zr28Gd2Sc2O62)", "note": "Its own record lists a doubt. Of two searches for the stress-free polar phase, before any neutral vacancy was added, the less distorted cell was kept, which lay 15% of the way to another phase or variant. The other, at 40%, was 6 meV per formula unit lower in r²SCAN+rVV10.", "r²SCAN+rVV10": 26.4, "r²SCAN": 26.9, "PBEsol": 27.6, "LDA": 28.2, "HSE06": 25.7}], "agreement": {"margin": 0.3, "all methods": {"on_each_member's_sign": {"agree": 3, "disagree": 0}, "on_each_pair's_order": {"agree": 2, "disagree": 0, "too_close_to_tell": 1}}, "r²SCAN against r²SCAN+rVV10": {"on_each_member's_sign": {"agree": 3, "disagree": 0}, "on_each_pair's_order": {"agree": 2, "disagree": 0, "too_close_to_tell": 1}, "mean_difference": 0.7, "mean_absolute_difference_as_percent_of_the_mean_size": 2.8, "mean_absolute_difference_in_changes_between_members_as_percent_of_their_mean_size": 20.0}, "PBEsol against r²SCAN+rVV10": {"on_each_member's_sign": {"agree": 3, "disagree": 0}, "on_each_pair's_order": {"agree": 2, "disagree": 0, "too_close_to_tell": 1}, "mean_difference": 1.3, "mean_absolute_difference_as_percent_of_the_mean_size": 5.1, "mean_absolute_difference_in_changes_between_members_as_percent_of_their_mean_size": 13.3}, "LDA against r²SCAN+rVV10": {"on_each_member's_sign": {"agree": 3, "disagree": 0}, "on_each_pair's_order": {"agree": 2, "disagree": 0, "too_close_to_tell": 1}, "mean_difference": 0.333, "mean_absolute_difference_as_percent_of_the_mean_size": 3.4, "mean_absolute_difference_in_changes_between_members_as_percent_of_their_mean_size": 153.3}, "HSE06 against r²SCAN+rVV10": {"on_each_member's_sign": {"agree": 3, "disagree": 0}, "on_each_pair's_order": {"agree": 2, "disagree": 0, "too_close_to_tell": 1}, "mean_difference": -0.367, "mean_absolute_difference_as_percent_of_the_mean_size": 1.4, "mean_absolute_difference_in_changes_between_members_as_percent_of_their_mean_size": 33.3}}}, {"quantity": "the polar phase's e33, in C/m²", "methods_and_checks": ["DFT, for one domain at 0 K, from structures that the learned potential PET-MAD proposed. Each functional has its own relaxations. Signs are for an axis along the polarisation, as counted from the fluorite structure. This quantity wasn't checked against measurements in HfO2 or ZrO2."], "members": [{"member": "n = 0 (Zr32O64)", "r²SCAN+rVV10": -1.66, "r²SCAN": -1.48, "PBEsol": -1.56, "LDA": -1.78, "HSE06": -1.41}, {"member": "n = 1 (Zr30GdScO63)", "r²SCAN+rVV10": -1.49, "r²SCAN": -1.3, "PBEsol": -1.39, "LDA": -1.63, "HSE06": -1.21}, {"member": "n = 2 (Zr28Gd2Sc2O62)", "note": "Its own record lists a doubt. Of two searches for the stress-free polar phase, before any neutral vacancy was added, the less distorted cell was kept, which lay 15% of the way to another phase or variant. The other, at 40%, was 6 meV per formula unit lower in r²SCAN+rVV10.", "r²SCAN": -1.02, "PBEsol": -1.11, "LDA": -1.25, "HSE06": -0.91}]}, {"quantity": "the polar phase's d33 with its plane clamped, in pm/V", "methods_and_checks": ["DFT, for one domain at 0 K, from structures that the learned potential PET-MAD proposed. Each functional has its own relaxations. Signs are for an axis along the polarisation, as counted from the fluorite structure. This quantity wasn't checked against measurements in HfO2 or ZrO2."], "members": [{"member": "n = 0 (Zr32O64)", "r²SCAN+rVV10": -4.43, "r²SCAN": -3.9, "PBEsol": -4.29, "LDA": -4.76, "HSE06": -3.56}, {"member": "n = 1 (Zr30GdScO63)", "r²SCAN+rVV10": -4.01, "r²SCAN": -3.47, "PBEsol": -3.88, "LDA": -4.4, "HSE06": -3.12}, {"member": "n = 2 (Zr28Gd2Sc2O62)", "note": "Its own record lists a doubt. Of two searches for the stress-free polar phase, before any neutral vacancy was added, the less distorted cell was kept, which lay 15% of the way to another phase or variant. The other, at 40%, was 6 meV per formula unit lower in r²SCAN+rVV10.", "r²SCAN": -2.72, "PBEsol": -3.05, "LDA": -3.25, "HSE06": -2.36}]}, {"quantity": "the tetragonal phase's mean static permittivity", "methods_and_checks": ["DFT, for one domain at 0 K, from structures that the learned potential PET-MAD proposed. Each functional has its own relaxations. Against measurements, the static permittivity of stress-free cells in r²SCAN+rVV10 had errors of −31 to +145% (8 values) in HfO2 and its alloys and −11 to +27% (6 values) in ZrO2 and its alloys."], "members": [{"member": "n = 0 (Zr32O64)", "r²SCAN+rVV10": 48.7, "r²SCAN": 56.8, "PBEsol": 51.5, "LDA": 40.2, "HSE06": 52.3}, {"member": "n = 1 (Zr30GdScO63)", "r²SCAN+rVV10": 44.8, "r²SCAN": 51.5, "PBEsol": 48.0, "LDA": 38.0, "HSE06": 47.8}, {"member": "n = 2 (Zr28Gd2Sc2O62)", "note": "In r²SCAN and HSE06 the tetragonal cell has distorted with the cell's own period, and only 57% of the Hf and Zr that could have eight bonds keep them. That can halve its permittivity. The other methods are in a less distorted form.", "r²SCAN+rVV10": 34.2, "r²SCAN": 33.1, "PBEsol": 36.3, "LDA": 33.7, "HSE06": 30.5}], "agreement": {"margin": 0.4, "all methods": {"on_each_member's_sign": {"agree": 3, "disagree": 0}, "on_each_pair's_order": {"agree": 3, "disagree": 0}}, "r²SCAN against r²SCAN+rVV10": {"on_each_member's_sign": {"agree": 3, "disagree": 0}, "on_each_pair's_order": {"agree": 3, "disagree": 0}, "mean_difference": 4.57, "mean_absolute_difference_as_percent_of_the_mean_size": 12.5, "mean_absolute_difference_in_changes_between_members_as_percent_of_their_mean_size": 63.4}, "PBEsol against r²SCAN+rVV10": {"on_each_member's_sign": {"agree": 3, "disagree": 0}, "on_each_pair's_order": {"agree": 3, "disagree": 0}, "mean_difference": 2.7, "mean_absolute_difference_as_percent_of_the_mean_size": 6.3, "mean_absolute_difference_in_changes_between_members_as_percent_of_their_mean_size": 7.6}, "LDA against r²SCAN+rVV10": {"on_each_member's_sign": {"agree": 3, "disagree": 0}, "on_each_pair's_order": {"agree": 3, "disagree": 0}, "mean_difference": -5.27, "mean_absolute_difference_as_percent_of_the_mean_size": 12.4, "mean_absolute_difference_in_changes_between_members_as_percent_of_their_mean_size": 55.2}, "HSE06 against r²SCAN+rVV10": {"on_each_member's_sign": {"agree": 3, "disagree": 0}, "on_each_pair's_order": {"agree": 3, "disagree": 0}, "mean_difference": 0.967, "mean_absolute_difference_as_percent_of_the_mean_size": 8.1, "mean_absolute_difference_in_changes_between_members_as_percent_of_their_mean_size": 50.3}}}, {"quantity": "the monoclinic phase's mean static permittivity", "methods_and_checks": ["DFT, for one domain at 0 K, from structures that the learned potential PET-MAD proposed. Each functional has its own relaxations. Against measurements, the static permittivity of stress-free cells in r²SCAN+rVV10 had errors of −31 to +145% (8 values) in HfO2 and its alloys and −11 to +27% (6 values) in ZrO2 and its alloys."], "members": [{"member": "n = 0 (Zr32O64)", "r²SCAN+rVV10": 19.8, "r²SCAN": 20.1, "PBEsol": 20.6, "LDA": 19.5, "HSE06": 19.2}, {"member": "n = 1 (Zr30GdScO63)", "r²SCAN+rVV10": 19.5, "r²SCAN": 19.9, "PBEsol": 20.4, "LDA": 19.2, "HSE06": 19.2}, {"member": "n = 2 (Zr28Gd2Sc2O62)", "r²SCAN+rVV10": 19.4, "r²SCAN": 19.7, "PBEsol": 20.1, "LDA": 19.0, "HSE06": 19.0}], "agreement": {"margin": 0.2, "all methods": {"on_each_member's_sign": {"agree": 3, "disagree": 0}, "on_each_pair's_order": {"agree": 0, "disagree": 0, "too_close_to_tell": 3}}, "r²SCAN against r²SCAN+rVV10": {"on_each_member's_sign": {"agree": 3, "disagree": 0}, "on_each_pair's_order": {"agree": 1, "disagree": 0, "too_close_to_tell": 2}, "mean_difference": 0.333, "mean_absolute_difference_as_percent_of_the_mean_size": 1.7, "mean_absolute_difference_in_changes_between_members_as_percent_of_their_mean_size": 25.0}, "PBEsol against r²SCAN+rVV10": {"on_each_member's_sign": {"agree": 3, "disagree": 0}, "on_each_pair's_order": {"agree": 1, "disagree": 0, "too_close_to_tell": 2}, "mean_difference": 0.8, "mean_absolute_difference_as_percent_of_the_mean_size": 4.1, "mean_absolute_difference_in_changes_between_members_as_percent_of_their_mean_size": 50.0}, "LDA against r²SCAN+rVV10": {"on_each_member's_sign": {"agree": 3, "disagree": 0}, "on_each_pair's_order": {"agree": 2, "disagree": 0, "too_close_to_tell": 1}, "mean_difference": -0.333, "mean_absolute_difference_as_percent_of_the_mean_size": 1.7, "mean_absolute_difference_in_changes_between_members_as_percent_of_their_mean_size": 25.0}, "HSE06 against r²SCAN+rVV10": {"on_each_member's_sign": {"agree": 3, "disagree": 0}, "on_each_pair's_order": {"agree": 0, "disagree": 0, "too_close_to_tell": 3}, "mean_difference": -0.433, "mean_absolute_difference_as_percent_of_the_mean_size": 2.2, "mean_absolute_difference_in_changes_between_members_as_percent_of_their_mean_size": 75.0}}}]}